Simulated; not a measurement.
{"title": "Selective deposition: binding and first reactions of Ru(PhEt)(Et-chd) [(1-ethyl-1,4-cyclohexadiene)(ethylbenzene)ruthenium] on Si(100)-(2×1), with one Cl on each dimer atom", "notation": "A star marks what is bound to the surface. PhEt is ethylbenzene and Et-chd is 1-ethyl-1,4-cyclohexadiene.", "series": [{"series": "Selective deposition: Ru(PhEt)(Et-chd) [(1-ethyl-1,4-cyclohexadiene)(ethylbenzene)ruthenium] on each surface", "what_changes": "the surface"}, {"series": "Selective deposition: each precursor on Si(100)-(2×1), with one Cl on each dimer atom", "what_changes": "the precursor"}], "method": {"slab": "The slab was cut from the bulk crystal, with 7 atomic layers and an H-capped back. The lowest 2 layers and their H are held. For this record DFT relaxed all but the 32 held atoms of the slab's 80 (Si₅₆H₁₆Cl₈), in a periodic cell of 10.87 by 10.87 Å at 90° (1.18 nm²) that is 32.5 Å high.", "dft": "Plane-wave PAW DFT, with a cutoff of 510 eV (around which the plane waves fade out), a 2×2 mesh of k-points shifted from Γ by 0.5 and 0.5 of a step, Gaussian smearing of 0.01 eV and a dipole correction. Each gas is one molecule in a box, at the same cutoff. Structures were converged on r²SCAN+rVV10's own forces, to 0.03 eV/Å unless a doubt says otherwise, by our optimiser, in which a learned potential only chooses the next point. Each energy is then a single point with a search for lower electronic states, magnetic ones included. The values in HSE06-D3(BJ), optB88-vdW and rev-vdW-DF2 are such single points on r²SCAN+rVV10's structures, and not those methods' own minima or saddles. ωB97M-V was run only where r²SCAN+rVV10 gives the slab a gap of over 1.2 eV in all the states concerned.", "search_for_poses": "Poses of the whole molecule were proposed by the learned potential PET-MAD-S 1.6.0 and another learned potential, from 240 starts and by brief heating. DFT relaxed 6 of the lowest. The bound state is the lowest that stayed whole, of those and of the reactions' own starts, and a lower one may exist.", "search_for_reactions": "The sorts of reaction were chosen by rule, from the molecule's groups and the face's sites. Each was searched with the potential PET-MAD (PET-MAD-S 1.6, learned from r²SCAN without spin), with D3(BJ) added, from many docked starts at a few sites of each kind and from the lowest poses, by climbing from half-made bonds and by driving them. A second search with a learned potential proposed further paths. DFT followed the likeliest paths of the likeliest sorts, going by their tops and by how firmly their products are held. A product is its own path's, and a lower one may lie at another site. A saddle has a negative curvature in DFT, and was followed down on both sides. No barrier was searched for between the gas, the bound state and a path's own start. A lower path, or another reaction altogether, may exist.", "warnings": "The optimiser's points go through the program's interface for dynamics, which can warn of a trajectory's energy whenever the search jumps to an unrelated structure. A real change of electronic state at a given structure shows against its single point, and is then listed as a doubt.", "states": "All of these are r²SCAN+rVV10's, unless a key names another method. An atom's number is its place in the cell, and a bonded neighbour is any atom within about 1.3 times the sum of the covalent radii, which at a saddle can be a mere contact. Energies count from the surface before the step, with any arriving gas far away. An imaginary wavenumber is from DFT's curvature along a direction that the optimiser's model gave, so its size is a lower limit. Bader's charges are left out where their basins were doubtful, and on a slab with covalent bonds between like atoms, where their signs can mislead. Löwdin's are on another scale, and are too positive by the electrons that their orbitals miss, as their mean shows. Atoms' moments are Hirshfeld's. A slab's gap and edges are those of the whole thin slab at its k-points, surface states and underside included, so they aren't the material's own. Those points omit Γ, so they can overstate even the slab's gap, and serve only to compare states. Where a molecule has no bound empty level, its LUMO is a state of its box. The dipole is the whole cell's, and is positive where its positive end is on top. Lists of vibrations hold the other atoms still, and so can give a smaller imaginary one. Positions are those of the molecule and the atoms that hold it, with the vacuum along +z."}, "known_errors": ["This method's transition states missed our check against measurements: r²SCAN+rVV10 put 18 of 19, mostly of small molecules on silicon and metals, lower against the gas than experiments do, and was off by 0.38 eV on average (76% of their mean size, or 3.7 decades in a rate at 250 °C), and rev-vdW-DF2 by 0.30 eV (59%). A second check judged r²SCAN+rVV10's mean errors by pass marks that we fixed beforehand. Its measurements are mostly of small molecules, and its desorptions mostly of weakly bound ones, near 200 K. The 55 free-energy barriers to desorption from metals were 22% off, mostly too high, which passes, but is no better than guessing one value for all (rev-vdW-DF2 was 30% off, mostly too low, and misses). Without Au and Ag r²SCAN+rVV10's error is 32%, which would miss. The 31 on bare oxides and graphite were 18% off, which passes (rev-vdW-DF2 was 29% off, and misses). The 20 prefactors of desorption were 1.5 decades off, mostly too high, which only just passes, but is no better than guessing one value for all. The 16 free-energy barriers to a first reaction on metals were 26% off, mostly too low, which misses (rev-vdW-DF2 was 26% off, mostly too low, and misses). The 14 free-energy barriers to a layer's decomposition on metals were 51% off, mostly too high, which misses, and is no better than guessing one value for all (rev-vdW-DF2 was 50% off, and misses). The worst was four times too high, in a perfect layer that left its fragments no free site, and 3 more layers gave no value. The 10 chances that a precursor reacts at a collision were 4.2 decades off, too high in 8, which misses, and is no better than guessing one value for all (rev-vdW-DF2 was 4.0 decades off, too high in 8, and misses). About half of those references are our estimates from the dose that saturates a face, whereas the calculation is for its best site. The 12 chances that H₂ or CH₄ reacts at a collision with a metal were 1.6 decades off, too high in 12, which passes (rev-vdW-DF2 was 1.0 decades off, too high in 10, and passes). The 43 full layers' densities were 27% off, which misses. On metals the outcome was right for 42 of 43 molecules that react on heating, and 18 of 27 that leave whole, which misses. Another 5 of its slowest cases hadn't ended. No rate was checked for a precursor of Mo, Ru or Hf, on a native oxide, or for any precursor on a layer.", "In r²SCAN+rVV10, 39 bound states moved by 0.02 eV on average (1% of the binding), and by 0.2 eV at most. The tops of 34 fastest reactions moved by 0.11 eV (11% of the barrier): four were lower by 0.1 to 0.5 eV, and three were higher, the worst by 0.8 and 1.2 eV. Once a slower reaction's top fell by 0.5 eV, which made it the fastest. Both searches share their potentials and their rules for sites, so they can miss the same path.", "Outside the rates, energies are electronic ones, extrapolated to no smearing, with no zero-point, thermal or entropy terms and no spin–orbit coupling. They hold for this slab and coverage, and the slab's size wasn't varied for this case.", "The face is one ideal slab, without steps, defects or impurities other than any that its description names, and it carries one such molecule in each cell.", "These are calculated steps on ideal slabs, and no forecast of whether or where a film grows, even where the methods agree. A rule that we built on such steps called 22 of 50 published cases of selective deposition rightly (44%), where always saying “no selectivity” gets 25."], "doubts": ["Some of these results are doubtful; see the notes after them."], "binding": {"value": {"quantity": "adsorption energy, which is negative where it binds. With its sign turned it's the barrier to desorption, if none lies in the way of adsorption", "eV": {"r²SCAN+rVV10": -0.74, "HSE06-D3(BJ)": -0.74, "optB88-vdW": -0.97, "rev-vdW-DF2": -0.68}, "agreement": "The slab's 4 methods with dispersion agree on the sign, and span 0.29 eV, or 39% of r²SCAN+rVV10's value."}, "relaxed_poses_above_the_lowest_in_r²SCAN+rVV10_eV": "0.00, 0.00, 0.04, 0.04, 0.06, 0.07. These are the relaxations' own energies, before any search for a lower magnetic state.", "held_by": "no bond or hydrogen bond, going by distances", "shortest_distances_Å": {"its H to the face's Cl": 2.76}, "its_most_stretched_bond": "Ru–C, by 4%", "states": {"the surface alone": {"bonded_neighbours_Å": {"Cl73": "Si49 2.06", "Cl78": "Si54 2.06"}, "loewdin_charges_e": {"Cl73": -0.2, "Cl78": -0.2, "mean of all atoms": 0.04}, "gap_eV": {"r²SCAN+rVV10": 1.5, "HSE06-D3(BJ)": 1.95}, "band_edges_from_the_vacuum_eV": {"r²SCAN+rVV10": {"highest_filled": -6.22, "lowest_empty": -4.71}, "HSE06-D3(BJ)": {"highest_filled": -6.55, "lowest_empty": -4.6}}, "dipole_e_Å": -0.66}, "the free molecule": {"bonded_neighbours_Å": {"Ru81": "10 C at 2.15 to 2.27", "H96": "C86 1.08", "H115": "C104 1.09"}, "loewdin_charges_e": {"Ru81": 0.64, "H96": 0.22, "H115": 0.2, "mean of all atoms": 0.04}, "homo_lumo_gap_eV": {"r²SCAN+rVV10": 3.07, "HSE06-D3(BJ)": 3.81}}, "the bound molecule": {"bonded_neighbours_Å": {"Cl73": "Si49 2.07", "Cl78": "Si54 2.07", "Ru81": "10 C at 2.16 to 2.27", "H96": "C86 1.08", "H115": "C104 1.09"}, "loewdin_charges_e": {"Cl73": -0.2, "Cl78": -0.21, "Ru81": 0.65, "H96": 0.21, "H115": 0.19, "mean of all atoms": 0.04}, "moments_muB": {"cell": -0.35}, "gap_eV": {"r²SCAN+rVV10": 0.01, "HSE06-D3(BJ)": 0.02}, "dipole_e_Å": -0.15}}, "vibrations": {"method": "r²SCAN+rVV10, harmonic, with imaginary wavenumbers written as negative", "moving_atoms": "C16H22Ru", "zero_point_energy_less_the_reactants_eV": 0.02, "wavenumbers_per_cm": [3187, 3178, 3168, 3162, 3150, 3144, 3133, 3125, 3097, 3096, 3095, 3087, 3082, 3064, 3050, 3033, 3022, 3016, 3015, 2994, 2899, 2889, 1542, 1510, 1502, 1498, 1495, 1486, 1483, 1482, 1474, 1471, 1467, 1460, 1446, 1431, 1395, 1393, 1385, 1358, 1336, 1329, 1328, 1320, 1299, 1264, 1261, 1248, 1217, 1212, 1174, 1157, 1156, 1154, 1116, 1093, 1082, 1070, 1067, 1037, 1033, 1018, 1009, 1001, 971, 964, 951, 946, 941, 923, 918, 903, 892, 883, 870, 810, 803, 792, 790, 786, 771, 694, 676, 627, 603, 572, 557, 517, 491, 464, 425, 400, 387, 384, 370, 361, 317, 301, 272, 258, 254, 234, 228, 209, 169, 137, 124, 112, 103, 66, 61, 54, 50, 42, 35, 14, 7]}, "positions_Å": "Si49 3.22 4.93 14.91; Si54 -0.50 8.66 14.92; Cl73 2.69 5.41 16.85; Cl78 0.05 8.15 16.85; Ru81 2.16 6.48 20.99; C82 0.28 2.20 20.29; C83 1.40 3.24 20.16; C84 0.97 4.59 20.64; C85 0.49 5.57 19.76; C86 0.12 6.86 20.24; C87 0.09 7.13 21.64; C88 0.56 6.15 22.53; C89 1.04 4.92 22.03; H90 0.00 2.07 21.34; H91 -0.61 2.52 19.75; H92 0.60 1.23 19.90; H93 1.72 3.31 19.12; H94 2.27 2.91 20.74; H95 0.46 5.37 18.69; H96 -0.20 7.62 19.55; H97 -0.24 8.09 22.00; H98 0.59 6.36 23.60; H99 1.46 4.19 22.71; C100 3.61 10.76 20.18; C101 2.59 9.64 20.45; C102 3.28 8.33 20.66; C103 3.53 7.44 19.59; C104 4.63 6.42 19.76; C105 4.21 5.79 21.07; C106 3.97 6.67 22.15; C107 4.16 8.15 21.89; H108 3.12 11.70 19.95; H109 4.25 10.92 21.06; H110 4.26 10.50 19.34; H111 1.91 9.56 19.59; H112 1.98 9.91 21.32; H113 3.13 7.67 18.61; H114 5.65 6.86 19.77; H115 4.60 5.69 18.95; H116 4.36 4.73 21.24; H117 3.94 6.30 23.17; H118 3.77 8.74 22.72; H119 5.21 8.45 21.73"}, "notes_on_the_binding": ["HSE06-D3(BJ)'s values are less sure, since the program warned of the bound molecule (gap may close)."], "reactions": [{"sort": "loss of its Et-chd to the gas", "equation": "Ru(PhEt)(Et-chd) → Ru(PhEt)* + Et-chd", "reacting_bonds": {"where_the_path's_search_began": "at a Cl atom bonded to one Si", "bonds_to_form": ["Ru81–Cl78"], "bonds_to_break": ["Ru81–C102", "Ru81–C103", "Ru81–C105", "Ru81–C106"]}, "outcome": "Two saddles were found on the path.", "doubts": ["Some of these results are doubtful; see the notes after them."], "values": [{"quantity": "barrier, from the bound molecule to the highest saddle", "eV": {"r²SCAN+rVV10": 1.86, "HSE06-D3(BJ)": 1.66, "optB88-vdW": 1.95, "rev-vdW-DF2": 2.05}, "agreement": "The slab's 4 methods with dispersion span 0.39 eV, or 21% of r²SCAN+rVV10's value."}, {"quantity": "energy of the highest saddle, from the reactants apart", "eV": {"r²SCAN+rVV10": 1.12, "HSE06-D3(BJ)": 0.92, "optB88-vdW": 0.98, "rev-vdW-DF2": 1.37}, "agreement": "The slab's 4 methods with dispersion agree on the sign, and span 0.45 eV, or 40% of r²SCAN+rVV10's value."}, {"quantity": "reaction energy with all the products on the surface, from the reactants apart", "eV": {"r²SCAN+rVV10": 0.69, "HSE06-D3(BJ)": 0.41, "optB88-vdW": 0.54, "rev-vdW-DF2": 0.9}, "agreement": "The slab's 4 methods with dispersion agree on the sign, and span 0.49 eV, or 71% of r²SCAN+rVV10's value."}, {"quantity": "reaction energy with the by-product in the gas, from the reactants apart", "eV": {"r²SCAN+rVV10": 1.2, "HSE06-D3(BJ)": 0.98, "optB88-vdW": 1.24, "rev-vdW-DF2": 1.4}, "agreement": "The slab's 4 methods with dispersion agree on the sign, and span 0.42 eV, or 35% of r²SCAN+rVV10's value."}, {"quantity": "desorption energy of the by-product, which includes the surface's relaxation afterwards, with no barrier searched for", "eV": {"r²SCAN+rVV10": 0.51, "HSE06-D3(BJ)": 0.58, "optB88-vdW": 0.71, "rev-vdW-DF2": 0.5}, "agreement": "The slab's 4 methods with dispersion agree on the sign, and span 0.21 eV, or 41% of r²SCAN+rVV10's value."}], "notes": ["HSE06-D3(BJ)'s values are less sure, since the program warned of the path's start and saddle 1 (gap may close)."], "states": [{"state": "the path's start", "is": "a minimum", "energy_eV": -0.6, "lengths_Å": {"Ru81–Cl78": 4.33, "Ru81–C102": 2.18, "Ru81–C103": 2.16, "Ru81–C105": 2.17, "Ru81–C106": 2.18}, "bonded_neighbours_Å": {"Cl78": "Si54 2.07", "Ru81": "10 C at 2.16 to 2.29", "C102": "C103 1.42, C101 1.50, C107 1.52, Ru81 2.18", "C103": "H113 1.09, C102 1.42, C104 1.51, Ru81 2.16", "C105": "H116 1.08, C106 1.41, C104 1.51, Ru81 2.17", "C106": "H117 1.08, C105 1.41, C107 1.51, Ru81 2.18"}, "loewdin_charges_e": {"Cl78": -0.21, "Ru81": 0.65, "C102": -0.01, "C103": -0.2, "C105": -0.18, "C106": -0.18, "mean of all atoms": 0.04}, "moments_muB": {"cell": 0.0, "Ru81": -0.11}, "gap_eV": {"r²SCAN+rVV10": 0.01, "HSE06-D3(BJ)": 0.02}, "dipole_e_Å": -0.09}, {"state": "saddle 1", "is": "a saddle", "energy_eV": 0.75, "lengths_Å": {"Ru81–Cl78": 3.93, "Ru81–C102": 3.28, "Ru81–C103": 3.37, "Ru81–C105": 2.23, "Ru81–C106": 2.16}, "angles_deg": {"C102–Ru81–Cl78": 122, "C103–Ru81–Cl78": 123, "C105–Ru81–Cl78": 76, "C106–Ru81–Cl78": 72}, "imaginary_wavenumber_per_cm": 33, "bonded_neighbours_Å": {"Cl78": "Si54 2.07", "Ru81": "8 C at 2.16 to 2.25", "C102": "C103 1.34, C101 1.50, C107 1.51", "C103": "H113 1.09, C102 1.34, C104 1.50", "C105": "H116 1.09, C106 1.39, C104 1.51, Ru81 2.23", "C106": "H117 1.09, C105 1.39, C107 1.51, Ru81 2.16"}, "loewdin_charges_e": {"Cl78": -0.22, "Ru81": 0.68, "C102": 0.05, "C103": -0.16, "C105": -0.21, "C106": -0.2, "mean of all atoms": 0.04}, "moments_muB": {"cell": 2.0, "Ru81": 1.33}, "gap_eV": {"r²SCAN+rVV10": 0.01, "HSE06-D3(BJ)": 0.01}, "dipole_e_Å": 0.17}, {"state": "intermediate 1", "is": "a minimum", "energy_eV": 0.1, "lengths_Å": {"Ru81–Cl78": 2.53, "Ru81–C102": 3.72, "Ru81–C103": 3.72, "Ru81–C105": 2.16, "Ru81–C106": 2.12}}, {"state": "saddle 2", "is": "a saddle", "energy_eV": 1.12, "lengths_Å": {"Ru81–Cl78": 2.68, "Ru81–C102": 4.36, "Ru81–C103": 4.61, "Ru81–C105": 3.2, "Ru81–C106": 2.79}, "angles_deg": {"C102–Ru81–Cl78": 113, "C103–Ru81–Cl78": 105, "C105–Ru81–Cl78": 74, "C106–Ru81–Cl78": 83}, "imaginary_wavenumber_per_cm": 71, "bonded_neighbours_Å": {"Cl78": "Si54 2.16, Ru81 2.68", "Ru81": "C84 2.17, C87 2.17, C85 2.22, C89 2.23, C88 2.23, C86 2.24, Cl79 2.48, Cl78 2.68", "C102": "C103 1.33, C107 1.50, C101 1.50", "C103": "H113 1.09, C102 1.33, C104 1.50", "C105": "H116 1.09, C106 1.34, C104 1.49", "C106": "H117 1.09, C105 1.34, C107 1.50"}, "loewdin_charges_e": {"Cl78": -0.21, "Ru81": 0.64, "C102": 0.06, "C103": -0.17, "C105": -0.12, "C106": -0.14, "mean of all atoms": 0.04}, "moments_muB": {"cell": 1.0, "Ru81": 0.78}, "gap_eV": {"r²SCAN+rVV10": 0.0, "HSE06-D3(BJ)": 0.0}, "dipole_e_Å": 0.6, "other_bonds_since_the_reactants": "Cl79–Ru81 formed"}, {"state": "the path's end", "is": "a minimum", "energy_eV": 0.69, "lengths_Å": {"Ru81–Cl78": 2.43, "Ru81–C102": 5.87, "Ru81–C103": 5.91, "Ru81–C105": 5.53, "Ru81–C106": 5.46}, "bonded_neighbours_Å": {"Cl78": "Si54 2.17, Ru81 2.43", "Ru81": "C87 2.16, C84 2.19, C86 2.20, C89 2.20, C88 2.21, C85 2.22, Cl79 2.42, Cl78 2.43", "C102": "C103 1.33, C107 1.50, C101 1.50", "C103": "H113 1.09, C102 1.33, C104 1.50", "C105": "H116 1.09, C106 1.33, C104 1.50", "C106": "H117 1.08, C105 1.33, C107 1.49"}, "loewdin_charges_e": {"Cl78": -0.15, "Ru81": 0.6, "C102": 0.05, "C103": -0.16, "C105": -0.15, "C106": -0.11, "mean of all atoms": 0.04}, "moments_muB": {"cell": 1.0, "Ru81": 0.82}, "gap_eV": {"r²SCAN+rVV10": 0.0, "HSE06-D3(BJ)": 0.0}, "dipole_e_Å": 0.43, "other_bonds_since_the_reactants": "Cl79–Ru81 formed"}, {"state": "the surface after the step", "is": "a minimum", "lengths_Å": {"Ru81–Cl78": 2.43}, "bonded_neighbours_Å": {"Cl78": "Si54 2.18, Ru81 2.43", "Ru81": "C87 2.16, C84 2.19, C86 2.20, C89 2.20, C88 2.21, C85 2.22, Cl79 2.42, Cl78 2.43"}, "loewdin_charges_e": {"Cl78": -0.15, "Ru81": 0.6, "mean of all atoms": 0.04}, "moments_muB": {"cell": 1.0, "Ru81": 0.83}, "gap_eV": {"r²SCAN+rVV10": 0.0, "HSE06-D3(BJ)": 0.0}, "dipole_e_Å": 0.47, "other_bonds_since_the_reactants": "Cl79–Ru81 formed"}, {"state": "the leaving gas", "is": "a molecule of C₈H₁₂", "bonded_neighbours_Å": {"C102": "C103 1.33, C101 1.50, C107 1.50", "C103": "H113 1.09, C102 1.33, C104 1.50", "C105": "H116 1.09, C106 1.33, C104 1.49", "C106": "H117 1.09, C105 1.33, C107 1.49"}, "loewdin_charges_e": {"C102": 0.06, "C103": -0.16, "C105": -0.13, "C106": -0.13, "mean of all atoms": 0.04}, "homo_lumo_gap_eV": {"r²SCAN+rVV10": 5.21, "HSE06-D3(BJ)": 5.6}}], "vibrations_at_its_top": {"method": "r²SCAN+rVV10, harmonic, with imaginary wavenumbers written as negative", "moving_atoms": "C16H22Cl2Ru", "zero_point_energy_less_the_reactants_eV": 0.02, "wavenumbers_per_cm": [3204, 3201, 3194, 3189, 3164, 3155, 3141, 3117, 3103, 3098, 3095, 3090, 3072, 3046, 3021, 3017, 2998, 2991, 2976, 2973, 2950, 2941, 1725, 1655, 1547, 1501, 1499, 1493, 1492, 1492, 1469, 1468, 1454, 1452, 1443, 1440, 1412, 1405, 1398, 1398, 1392, 1362, 1357, 1344, 1319, 1298, 1290, 1278, 1223, 1205, 1196, 1189, 1171, 1164, 1156, 1101, 1099, 1089, 1076, 1050, 1049, 1010, 998, 995, 987, 982, 967, 961, 960, 951, 938, 930, 912, 893, 854, 836, 828, 783, 779, 755, 736, 691, 607, 587, 566, 551, 540, 483, 456, 413, 407, 373, 357, 333, 322, 313, 300, 279, 263, 249, 241, 222, 211, 206, 188, 180, 144, 126, 116, 112, 106, 94, 90, 82, 69, 59, 53, 51, 42, 35, 31, 13, -117]}, "positions_Å": {"saddle 2": "Si54 10.35 8.66 14.88; Cl78 10.76 8.23 16.95; Ru81 9.67 9.87 18.78; C82 7.44 13.11 19.83; C83 8.90 13.03 19.41; C84 9.64 11.78 19.80; C85 10.98 11.58 19.33; C86 11.67 10.40 19.64; C87 11.03 9.40 20.41; C88 9.76 9.64 21.00; C89 9.07 10.82 20.70; H90 6.86 12.28 19.42; H91 7.33 13.11 20.92; H92 7.00 14.03 19.45; H93 9.46 13.87 19.83; H94 8.98 13.15 18.33; H95 11.43 12.31 18.67; H96 12.64 10.20 19.20; H97 11.51 8.44 20.56; H98 9.28 8.88 21.60; H99 8.07 10.98 21.09; C100 4.15 8.26 21.58; C101 5.57 8.56 22.08; C102 6.65 7.93 21.25; C103 7.54 7.08 21.77; C104 8.64 6.43 20.99; C105 8.72 6.91 19.57; C106 7.85 7.77 19.05; C107 6.66 8.29 19.80; H108 3.41 8.71 22.24; H109 3.99 8.66 20.58; H110 3.98 7.18 21.54; H111 5.67 8.23 23.12; H112 5.71 9.65 22.08; H113 7.48 6.83 22.83; H114 8.51 5.34 20.98; H115 9.61 6.58 21.49; H116 9.51 6.50 18.95; H117 7.88 7.98 17.98; H118 6.55 9.37 19.67; H119 5.75 7.87 19.32", "the surface after the step": "Si54 10.34 8.68 14.76; Cl78 10.77 8.29 16.85; Ru81 9.12 9.23 18.36; C82 5.70 11.12 19.47; C83 7.11 11.36 19.97; C84 8.01 10.14 20.01; C85 9.40 10.33 20.27; C86 10.28 9.22 20.23; C87 9.76 7.92 19.96; C88 8.37 7.71 19.78; C89 7.50 8.83 19.80; H90 5.69 10.72 18.46; H91 5.15 10.44 20.12; H92 5.15 12.07 19.45; H93 7.08 11.76 20.99; H94 7.60 12.13 19.36; H95 9.79 11.33 20.40; H96 11.34 9.37 20.33; H97 10.44 7.09 19.83; H98 7.99 6.73 19.55; H99 6.45 8.69 19.56"}, "notes_on_the_results": {"doubts": ["The total spin changes between the path's start and saddle 1. The crossing between the spin states wasn't calculated, and may lie higher or slow the step.", "The total spin changes between saddle 1 and intermediate 1. The crossing between the spin states wasn't calculated, and may lie higher or slow the step.", "In saddle 2 the molecule comes within 2.8 Å of its periodic image, so the values are those of a crowded layer."]}}], "rates": {"about": "Rates are by transition-state theory, from each named method's energies on r²SCAN+rVV10's structures, with a value for each temperature. The spread is the range of the methods' logarithms. rev-vdW-DF2 and optB88-vdW are close kin, so their agreement shows little. Gases are ideal, with their translation, rigid rotation, symmetry number and spin. Calculated vibrations are r²SCAN+rVV10's harmonic ones, of the whole molecule and of the surface's light atoms that it engages. A small imaginary one counts as real, and any under 50 cm⁻¹ is raised to that. Every site is taken to cover 0.2 nm², to match the calculated one, to ignore its neighbours and to trap each molecule that strikes it while it's empty. Desorption follows from that by detailed balance. “At once” marks a constant over kT/h, about 10¹³ s⁻¹, where this theory fails and no spread is given. A reaction's rate is how fast an unreacted site is converted for good, if that were its only reaction. A product can fall back until its by-product leaves, or until a further step uses it up, which is assumed to take a second. Only the time that a site spends unreacted is counted, so a rate can exceed that step's. The rate includes the wait for a molecule, so it can't exceed the collisions, and methods that all reach that limit may still differ on the barrier. Tunnelling, other conformers and a weakly bound molecule's free gliding are left out, so the spread isn't the whole error. These are single steps on an ideal face, and not rates of growth.", "celsius": [150, 250, 350, 450], "gas_pressure_Pa": 10, "log10_collisions_with_a_site_per_second": [4.2, 4.1, 4.1, 4.0], "the_whole_molecule": {"vibrations": "calculated", "entropy_of_adsorption_J_per_mol_K_at_250_C_and_1_bar": -194, "desorption": {"log10_prefactor_per_second_at_250_C": 18.1, "arrhenius_activation_energy_eV_at_250_C": {"r²SCAN+rVV10": 0.62, "rev-vdW-DF2": 0.57, "optB88-vdW": 0.86, "HSE06-D3(BJ)": 0.63}, "log10_rate_constant_per_second": {"r²SCAN+rVV10": [10.6, 12.0, 13.0, "at once"], "rev-vdW-DF2": [11.2, 12.6, "at once", "at once"], "optB88-vdW": [7.8, 9.8, 11.1, 12.0], "HSE06-D3(BJ)": [10.6, 12.0, 13.0, "at once"], "spread": [3.4, 2.8, null, null]}}, "log10_share_of_sites_taken_if_it_did_not_react": {"r²SCAN+rVV10": [-6.4, -7.9, -8.9, -9.6], "rev-vdW-DF2": [-7.1, -8.4, -9.4, -10.0], "optB88-vdW": [-3.6, -5.7, -7.0, -8.0], "HSE06-D3(BJ)": [-6.4, -7.9, -8.9, -9.6], "spread": [3.5, 2.7, 2.4, 2.0]}}, "reactions": [{"equation": "Ru(PhEt)(Et-chd) → Ru(PhEt)* + Et-chd", "vibrations": "calculated", "over_its_transition_state_from_the_bound_molecule": {"log10_prefactor_per_second_at_250_C": 13.9, "arrhenius_activation_energy_eV_at_250_C": {"r²SCAN+rVV10": 1.9, "rev-vdW-DF2": 2.09, "optB88-vdW": 1.99, "HSE06-D3(BJ)": 1.7}, "log10_rate_constant_per_second": {"r²SCAN+rVV10": [-8.7, -4.4, -1.5, 0.7], "rev-vdW-DF2": [-11.0, -6.2, -3.0, -0.6], "optB88-vdW": [-9.8, -5.3, -2.2, 0.0], "HSE06-D3(BJ)": [-6.4, -2.5, 0.1, 2.0], "spread": [4.6, 3.7, 3.1, 2.6]}}, "log10_reverse_rate_constant_per_second": {"r²SCAN+rVV10": [6.7, 7.7, 8.3, 8.8], "rev-vdW-DF2": [6.3, 7.4, 8.1, 8.6], "optB88-vdW": [6.6, 7.6, 8.3, 8.8], "HSE06-D3(BJ)": [5.8, 6.9, 7.7, 8.3], "spread": [0.9, 0.8, 0.6, 0.5]}, "desorption_of_its_by_product": {"log10_prefactor_per_second_at_250_C": 16.5, "arrhenius_activation_energy_eV_at_250_C": {"r²SCAN+rVV10": 0.41, "rev-vdW-DF2": 0.4, "optB88-vdW": 0.6, "HSE06-D3(BJ)": 0.47}, "log10_rate_constant_per_second": {"r²SCAN+rVV10": [11.7, 12.6, "at once", "at once"], "rev-vdW-DF2": [11.8, 12.7, "at once", "at once"], "optB88-vdW": [9.4, 10.7, 11.7, 12.3], "HSE06-D3(BJ)": [10.9, 12.0, 12.7, "at once"], "spread": [2.4, 2.0, null, null]}}, "log10_chance_that_a_colliding_molecule_reacts_before_it_leaves": {"r²SCAN+rVV10": [-19.3, -16.4, -14.4, -13.0], "rev-vdW-DF2": [-22.2, -18.8, -16.4, -14.7], "optB88-vdW": [-17.6, -15.1, -13.3, -12.0], "HSE06-D3(BJ)": [-16.9, -14.5, -12.8, -11.6], "spread": [5.3, 4.3, 3.6, 3.1]}, "log10_rate_per_site_per_second": {"r²SCAN+rVV10": [-15.2, -12.3, -10.4, -8.9], "rev-vdW-DF2": [-18.0, -14.7, -12.3, -10.6], "optB88-vdW": [-13.4, -10.9, -9.2, -7.9], "HSE06-D3(BJ)": [-12.7, -10.4, -8.7, -7.5], "spread": [5.3, 4.3, 3.6, 3.1]}}]}, "notes_on_the_results": {"doubts": ["The bound molecule comes within 2.4 Å of its periodic image, so its energy includes that contact.", "In r²SCAN+rVV10 the bound molecule closes the slab's gap, so part of an electron has probably moved between them, and the binding may depend more than usual on the cell and the functional."]}, "run_times": ["placing of the adsorbate's starts, by geometry alone: 8 s on 4 vCPUs (Intel Xeon).", "relaxations with a learned potential, and not DFT, 2 runs (119 atoms): 1 to 41 s each on one shared H100.", "anneals by molecular dynamics, and relaxations with a learned potential, and not DFT, 2 runs (99 to 119 atoms): 36 to 44 s each on one shared H100.", "search for poses with the learned potential PET-MAD-S 1.6.0 and D3 (119 atoms): 1,606 s on 16 vCPUs (AMD EPYC).", "r²SCAN+rVV10 relaxation, with the learned potential PET-MAD choosing the steps, 12 runs (80 to 119 atoms): 44 to 456 s each on 16 vCPUs (AMD EPYC, Intel Xeon).", "r²SCAN+rVV10 single point, with a search for lower electronic states, 17 runs (80 to 119 atoms): 63 to 1,937 s each on 16 vCPUs (AMD EPYC, Intel Xeon).", "r²SCAN+rVV10 relaxation of a molecule in the DFT code, with the learned potential PET-MAD choosing the steps (39 atoms): 51 s on 16 vCPUs (AMD EPYC).", "r²SCAN+rVV10 single point of a molecule in the DFT code, with a search for lower electronic states (39 atoms): 48 s on 16 vCPUs (AMD EPYC).", "search for the step's paths with the learned potential PET-MAD and D3(BJ) (119 atoms): 7,163 s on 16 vCPUs (AMD EPYC).", "first guesses at the step's saddles with the learned potential PET-MAD and D3(BJ) (119 atoms): 571 s on 16 vCPUs (AMD EPYC).", "searches for saddles and their ends with a learned potential, and not DFT, 3 runs (119 atoms): 30 to 462 s each on one shared H100.", "turning groups about their bonds, with no energies: 4 s on 4 vCPUs (AMD EPYC).", "checks of the proposed structures with the learned potential PET-MAD and D3(BJ) (119 atoms): 372 s on 8 vCPUs (Intel Xeon).", "r²SCAN+rVV10 search for saddles and their ends in the DFT code, with the learned potential PET-MAD choosing the steps, 2 runs (119 atoms): 1,968 to 3,484 s each on 32 vCPUs (AMD EPYC, Intel Xeon).", "r²SCAN+rVV10 search for saddles and their ends in the DFT code, with the learned potential PET-MAD choosing the steps, 4 runs (119 atoms): 1,788 to 13,926 s each on 16 vCPUs (AMD EPYC, Intel Xeon).", "r²SCAN+rVV10 relaxation of a molecule in the DFT code, with the learned potential PET-MAD choosing the steps (20 atoms): 69 s on 8 vCPUs (Intel Xeon).", "r²SCAN+rVV10 single point of a molecule in the DFT code, with a search for lower electronic states (20 atoms): 146 s on 8 vCPUs (Intel Xeon).", "rev-vdW-DF2 single point of a molecule in the DFT code, with a search for lower electronic states (39 atoms): 24 s on 16 vCPUs (AMD EPYC).", "optB88-vdW single point of a molecule in the DFT code, with a search for lower electronic states (39 atoms): 28 s on 16 vCPUs (AMD EPYC).", "HSE06-D3(BJ) single point of a molecule in the DFT code, with a search for lower electronic states (39 atoms): 13 s on one H100.", "rev-vdW-DF2 single point of a molecule in the DFT code, with a search for lower electronic states (20 atoms): 63 s on 8 vCPUs (Intel Xeon).", "optB88-vdW single point of a molecule in the DFT code, with a search for lower electronic states (20 atoms): 64 s on 8 vCPUs (Intel Xeon).", "HSE06-D3(BJ) single point of a molecule in the DFT code, with a search for lower electronic states (20 atoms): 34 s on 16 vCPUs (AMD EPYC).", "rev-vdW-DF2 single point, with a search for lower electronic states, 2 runs (80 to 119 atoms): 68 to 459 s each on 16 vCPUs (AMD EPYC, Intel Xeon).", "optB88-vdW single point, with a search for lower electronic states, 2 runs (80 to 119 atoms): 48 to 382 s each on 16 vCPUs (AMD EPYC, Intel Xeon).", "HSE06-D3(BJ) single point, with a search for lower electronic states, 2 runs (80 to 119 atoms): 239 to 1,638 s each on 16 vCPUs (AMD EPYC).", "rev-vdW-DF2 single points on 5 structures in the DFT code, with a search for lower electronic states (119 atoms): 818 s on 16 vCPUs (AMD EPYC).", "optB88-vdW single points on 5 structures in the DFT code, with a search for lower electronic states (119 atoms): 1,764 s on 16 vCPUs (Intel Xeon).", "HSE06-D3(BJ) single points on 5 structures in the DFT code, with a search for lower electronic states (119 atoms): 11,643 s on 16 vCPUs (Intel Xeon).", "r²SCAN+rVV10 force constants by finite differences in the DFT code, 13 runs (39 to 119 atoms): 173 to 6,967 s each on 16 vCPUs (AMD EPYC, Intel Xeon).", "r²SCAN+rVV10 force constants by finite differences in the DFT code (20 atoms): 723 s on 8 vCPUs (AMD EPYC)."]}